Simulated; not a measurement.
{"formula": "CoTaTe3", "space_group": "P2_1/m", "property": "one free layer's structure and bands, and the energy to peel it off the crystal", "method": {"name": "r²SCAN+rVV10", "program": "dft", "known_error": "Layers with moments or a Hubbard U are all but untested against measurement, and in our tests of r²SCAN+rVV10 on others its exfoliation energies lay within the wide scatter of measurements for three crystals and 35% under the one measurement for a fourth, and of gapless layers only graphene has been compared, whose work function it put 0.3 eV too low."}, "notes": ["The layer's values leave out spin–orbit coupling.", "The free layer keeps the order of spins that it has within the crystal, though the crystal as a whole is antiferromagnetic, and no other was tried.", "r²SCAN can give a metal moments that the real one lacks, so the layer's may be false, and so may the bands that it has with them.", "The shortest contact between the crystal's layers is Te–Te.", "The layer was relaxed with about 14 Å of vacuum between its images, keeping its symmetry, and wasn't tested for distortions or unstable vibrations. Its cell is converged to about 0.3% by its stress, with any steps made between relaxations in fixed cells.", "The space group and the ground state are the bulk crystal's, as are the sizes of the errors in the later notes, though their warnings about the method hold for the layer too.", "The remaining notes are on the crystal's structure and ground state.", "r²SCAN+rVV10 can give a metal moments that are too large, or that the real one lacks, and can choose the wrong order."], "caution": "The crystal's structure or ground state is in some doubt; see the notes after the results.", "values": {"exfoliation_energy_meV_per_Å2": 21.3, "exfoliation_energy_meV_per_atom": 80, "layer_band_gap_eV": 0.0, "layer_states_at_fermi_level_per_eV_per_atom": 0.3, "layer_work_function_eV": 4.8, "layer_magnetic_order": "ferromagnetic", "layer_net_moment_μB_per_formula_unit": 1.66, "layer_thickness_between_outermost_nuclei_Å": 4.38, "layer_strain_when_freed_percent": -0.4, "layer_spacing_in_the_crystal_Å": 6.92, "shortest_contact_between_layers_Å": 3.84}, "structure": {"free_layer": {"layer_group_in_its_standard_setting": "p2_1/m11", "cell": {"a": 3.616, "b": 10.248, "gamma": 90.0}, "columns": ["element", "x", "y", "height_Å", "moment_within_its_sphere_μB"], "atoms": [["Co", 0.75, 0.9066, -0.138, 1.6], ["Co", 0.25, 0.0934, 0.138, 1.6], ["Ta", 0.25, 0.6957, -0.224, -0.01], ["Ta", 0.75, 0.3043, 0.224, -0.01], ["Te", 0.75, 0.7567, -2.188, 0.0], ["Te", 0.75, 0.1096, -1.661, 0.03], ["Te", 0.25, 0.4399, -1.474, 0.01], ["Te", 0.75, 0.5601, 1.474, 0.01], ["Te", 0.25, 0.8904, 1.661, 0.03], ["Te", 0.25, 0.2433, 2.188, 0.0]], "relaxed_in": "r²SCAN+rVV10"}, "bulk_crystal": {"cell": {"a": 7.5, "b": 3.631, "c": 10.287, "beta": 112.66}, "sites": [["Co", "2e", 0.0198, 0.25, 0.4124], ["Ta", "2e", 0.9709, 0.25, 0.7971], ["Te", "2e", 0.2389, 0.25, 0.6771], ["Te", "2e", 0.3114, 0.25, 0.3419], ["Te", "2e", 0.785, 0.25, -0.0005]], "relaxed_in": "r²SCAN+rVV10", "starting_structure": "a calculated one, made by putting other elements into a structure from the Materials Project or the Crystallography Open Database and relaxing it with the learned potential PET-OMat"}}, "ground_state": {"method": "r²SCAN+rVV10", "program": "dft", "energy_above_hull_meV_per_atom": 44, "magnetic_order": "antiferromagnetic", "kind_of_order_is_decided_in_this_method": false}, "notes_on_the_results": {"notes": ["The remaining notes are on the crystal's structure and ground state.", "The magnetic order is undecided, since the lowest states are too close to rank with confidence."]}, "run_times": {"this_property": ["r²SCAN+rVV10 single point, 11 runs (spin-polarised): from 21 s (10 atoms, 90 k-points, cell with vacuum) to 7.8 min (20 atoms, 450 k-points) on 16 vCPUs, summing to 39 min.", "r²SCAN+rVV10 relaxation in a fixed cell, 4 runs (10 atoms, 90 k-points, spin-polarised, cell with vacuum): from 20 s to 35 s (both of those: 5 steps) on 16 vCPUs (AMD EPYC), summing to 1.9 min.", "r²SCAN+rVV10 single point with band energies (10 atoms, 90 k-points, bands at 132 k-points, spin-polarised, cell with vacuum): 35 s on 16 vCPUs (AMD EPYC).", "Together these used 11 vCPU-hours."]}}